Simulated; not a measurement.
{"step": "CH2CHCCH* → CH2CHCC* + H*", "face": "Mo(110)", "about": "Part of a network of reactions for the thermal atomic layer deposition of Mo on itself. The slab was cut from the crystal at rev-vdW-DF2's lattice (a = 3.149 Å), and is 6.7 Å thick, with its lowest 50% of atoms held. In rev-vdW-DF2's tests of this slab with Cl, CO and an adatom, a finer k-mesh than the energies' moved an energy of adsorption by up to 0.03 eV (1.5%), a wider cell (where the site was the same) by 0.02 eV (0.8%), and more held layers by 0.02 eV (0.9%), where the percentages are of those energies' mean size. ", "method": "Plane-wave PAW DFT in our DFT code. rev-vdW-DF2 made the structures and vibrations, from starts that learned potentials proposed, and r²SCAN+rVV10, optB88-vdW and RPBE are single points on those structures. optB88-vdW is close kin to rev-vdW-DF2, so their agreement shows little, and RPBE has no dispersion, so it binds large fragments too weakly. A star marks what is adsorbed. Each fragment is alone in its cell on a clean face, where a film that grows is crowded and rough. Energies are electronic, with no zero-point energy unless they say so. The slab is Mo64, with its lowest 32 atoms held, in a cell of 1.12 nm² by 22.5 Å, with a dipole correction. Its k-mesh is 2×2 shifted for structures and 3×3 for energies, which are extrapolated from a Gaussian smearing of 0.2 eV. Each energy had a search for lower electronic states. rev-vdW-DF2's also tested for a magnet, and the other methods have spin only where it found one. Wavenumbers are with the slab held still, so by the reduced mass the stretch of a bond to one of its atoms is too low, by up to about half where that atom is much the lighter. Reactants and products are each at their lowest found, and apart, from runs that aren't among those timed here. Free molecules and solids were relaxed in rev-vdW-DF2 too, in cells and meshes of their own, and each method has one cutoff for them and the slab. Atoms count as bonded within 1.22 times the sum of their covalent radii plus 0.1 Å, and hollows of different stacking aren't told apart.", "search": "The learned potential PET-MAD began 18 scans and 40 guesses with the bonds half made, and refined the lowest, which it also tried at 24 other places. Another learned potential climbed from 32 copies of the lowest tops. DFT tried 2 of the lowest paths, and a lower one may exist. Moves between sites and conformers are taken to be faster than the step. One calculator jumped between all these structures, which is the likely cause of any warning on its trajectory's energy.", "known_errors": ["Against 15 barriers of small molecules on Ru, Rh, Ir and NiAl, derived from measurements (three are those of functionals that match molecular beams, one of them RPBE), the mean absolute error was 0.41 eV (46% of the mean size) in rev-vdW-DF2, 0.50 (55%) in r²SCAN+rVV10, 0.35 (39%) in optB88-vdW and 0.16 (18%) in RPBE. On average rev-vdW-DF2 put the 7 from the gas 0.56 eV (77%) too low, the 5 splittings on the surface 0.29 eV (31%) too low and the 3 recombinations 0.28 eV (22%) too high. In rev-vdW-DF2, 29 differences between them of over 0.2 eV (0.87 on average) were 58% off, and 86% had the right sign. So rev-vdW-DF2 missed our pass mark (0.2 eV and 25%, with differences under 50% off and 85% right in sign). RPBE met it. Trends between faces are barely tested. No measured case had a halogen, a precursor or a large ligand, or was on Mo or a silicide.", "A random 162 steps were searched again on PET-MAD alone, about three times as hard and from another seed. In rev-vdW-DF2 its top was over 0.1 eV lower (about 14% of a typical barrier) in 24, and that much higher in 11. Only 10 of the lower ones were converged saddles that lead to the products, and those were at most 0.5 eV lower.", "As a test of the program alone, VASP made r²SCAN+rVV10 single points on the same structures for 1099 steps of smaller fragments without spin. Its barriers differed from our DFT code's by a mean 0.004 eV (0.6% of their mean size), and by at most 0.03."], "outcome": "The top is a saddle that was converged on DFT's forces, with a negative curvature along its mode. DFT relaxations from its two sides gave the structures before and after it. Those could stop at 0.05 eV/Å, so either may be a shelf and no true minimum.", "top_above_the_reactants_eV": {"rev-vdW-DF2": 1.12, "r²SCAN+rVV10": 1.15, "optB88-vdW": 1.18, "RPBE": 1.17, "range": "0.06 eV, 5% of their mean size (0.06 eV without RPBE)"}, "top_above_the_free_molecule_eV": {"rev-vdW-DF2": -3.78, "r²SCAN+rVV10": -4.2, "optB88-vdW": -3.46, "RPBE": -2.44, "range": "1.76 eV, 51% of their mean size (0.74 eV without RPBE)", "signs": "agree"}, "reaction_energy_eV": {"rev-vdW-DF2": 0.0, "r²SCAN+rVV10": -0.05, "optB88-vdW": 0.0, "RPBE": 0.04, "range": "0.09 eV, of values near zero (0.05 eV without RPBE)", "signs": "differ, but only by RPBE's"}, "rates": {"about": "By transition-state theory, at kT/h over the highest in free energy of the top and the two sides, with no tunnelling, diffusion or count of equivalent paths. Where two fragments meet, a constant is per site, and is to be multiplied by both coverages. The adsorbate's atoms vibrate harmonically on a rigid slab, with imaginary modes and those under 50 cm⁻¹ raised to that, which understates the entropy of what is loosely bound.", "°C": [200, 300, 400], "forward": {"rev-vdW-DF2_zero_point_change_to_the_top_eV": -0.16, "rev-vdW-DF2_prefactor_over_the_top_at_300_°C_per_s": "1.2e+13", "log10_rate_constant_per_s": {"rev-vdW-DF2": [2.8, 4.7, 6.0], "r²SCAN+rVV10": [2.4, 4.4, 5.7], "optB88-vdW": [2.2, 4.2, 5.6], "RPBE": [2.3, 4.2, 5.6], "range": [0.6, 0.5, 0.4], "range_without_RPBE": [0.6, 0.5, 0.4]}}, "backward": {"rev-vdW-DF2_zero_point_change_to_the_top_eV": -0.05, "rev-vdW-DF2_prefactor_over_the_top_at_300_°C_per_s": "1.2e+13", "log10_rate_constant_per_s": {"rev-vdW-DF2": [1.6, 3.7, 5.1], "r²SCAN+rVV10": [0.7, 2.9, 4.5], "optB88-vdW": [1.1, 3.2, 4.7], "RPBE": [1.5, 3.6, 5.1], "range": [0.9, 0.8, 0.6], "range_without_RPBE": [0.9, 0.8, 0.6]}}, "from_the_gas": {"about": "Of an ideal gas that is trapped at every collision, and then either leaves or takes this step, on 15 sites a nm².", "collisions_per_site_and_s_at_10_Pa": [11000.0, 10000.0, 9400.0], "log10_chance_per_collision": {"rev-vdW-DF2": [0.0, 0.0, 0.0], "r²SCAN+rVV10": [0.0, 0.0, 0.0], "optB88-vdW": [0.0, 0.0, 0.0], "RPBE": [0.0, 0.0, 0.0], "range": [0.0, 0.0, 0.0], "range_without_RPBE": [0.0, 0.0, 0.0]}}}, "in_rev-vdW-DF2": {"apart": {"CH2CHCCH*": "C to 3 Mo (×3); C to 1 Mo; H to 1 Mo", "CH2CHCC*": "C to 3 Mo (×3); C to 1 Mo; H to 1 Mo", "H*": "H to 3 Mo"}, "along_the_path": {"before": {"eV_against_the_top_on_the_structures_mesh": -1.17, "parting_C1–H2_Å": 1.1, "bonded": "C to 3 Mo (×3); C to 1 Mo; H to 1 Mo"}, "top": {"eV_against_the_top_on_the_structures_mesh": 0.0, "parting_C1–H2_Å": 1.45, "bonded": "C to 3 Mo (×3); H to 2 Mo; C to 1 Mo; H to 1 Mo"}, "after": {"eV_against_the_top_on_the_structures_mesh": -1.13, "parting_C1–H2_Å": 2.85, "bonded": "C to 3 Mo (×3); H to 3 Mo; C to 1 Mo; H to 1 Mo"}}, "at_the_top": {"bonds_to_the_slab_Å": {"C1–Mo(s)": [2.1, 2.22, 2.27], "H2–Mo(s)": [1.94, 2.11], "C3–Mo(s)": [2.19, 2.24, 2.58], "C4–Mo(s)": [2.24], "C6–Mo(s)": [2.37, 2.47, 2.48], "H8–Mo(s)": [2.07]}, "own_bonds_Å": {"C1–C3": 1.39, "C3–C4": 1.42, "C4–H5": 1.09, "C4–C6": 1.48, "C6–H7": 1.11, "C6–H8": 1.15}, "bader_charge_e": -1.68, "bader_charges_e": {"C1": -0.66, "H2": -0.11, "C3": -0.49, "C4": -0.1, "H5": 0.07, "C6": -0.4, "H7": 0.04, "H8": -0.03}, "work_function_eV": {"clean": 4.84, "with_it": 4.51}, "d_band_centre_of_the_bonded_atoms_when_clean_eV": -0.21, "largest_move_of_a_slab_atom_Å": 0.17, "wavenumbers_cm-1": "1043i 180 231 260 335 343 401 427 476 556 664 735 786 866 1008 1032 1119 1233 1262 1323 1472 2405 2872 3046", "structure_Å": "C1 0.00 0.00 1.43; H2 -1.37 -0.46 1.41; C3 0.90 -1.05 1.60; C4 1.87 -1.83 2.27; H5 2.51 -1.44 3.07; C6 1.96 -3.25 1.84; H7 2.74 -3.81 2.39; H8 0.96 -3.78 2.03; Mo(s) -0.43 -1.69 -0.02; Mo(s) -1.32 0.99 0.13; Mo(s) 1.46 0.91 0.03; Mo(s) 2.43 -1.70 0.10; Mo(s) 0.57 -4.23 0.05; Mo(s) 3.33 -4.25 0.05"}}, "notes": ["No barrier was sought between the gas and its adsorbed state."], "run_times": ["a search for a fragment's poses with the learned potential PET-MAD (72 atoms): 120 s on 16 vCPUs (AMD EPYC).", "a search for a step's saddles with the learned potential PET-MAD (72 atoms): 264 s on 16 vCPUs (AMD EPYC).", "rev-vdW-DF2 search for a saddle and its ends in our DFT code, with the learned potential PET-MAD choosing the steps (72 atoms): 676 s on 16 vCPUs (Intel Xeon).", "rev-vdW-DF2 relaxation of a slab in our DFT code (64 atoms): 29 s on 16 vCPUs (AMD EPYC).", "rev-vdW-DF2 single point on a slab in our DFT code, with a search for lower electronic states, 3 runs (64 to 72 atoms): 19 to 242 s each on 16 vCPUs (AMD EPYC).", "r²SCAN+rVV10 single point on a slab in our DFT code, with a search for lower electronic states, 2 runs (64 to 72 atoms): 102 to 123 s each on 16 vCPUs (AMD EPYC).", "optB88-vdW single point on a slab in our DFT code, with a search for lower electronic states, 2 runs (64 to 72 atoms): 37 to 42 s each on 16 vCPUs (AMD EPYC).", "RPBE single point on a slab in our DFT code, with a search for lower electronic states, 2 runs (64 to 72 atoms): 32 to 39 s each on 16 vCPUs (AMD EPYC).", "searches for saddles and their ends with a learned potential, and not DFT (72 atoms): 21 s on one shared H100.", "rev-vdW-DF2 force constants of an adsorbate by finite differences in our DFT code, 2 runs (72 atoms): 284 to 292 s each on 16 vCPUs (AMD EPYC)."]}